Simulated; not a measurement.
{"formula": "YPd5In2", "space_group": "I4/mmm", "property": "optical response and colour of a metal", "method": {"name": "r²SCAN", "program": "dft", "known_error": "In our tests on 21 metals, its reflectance near 633 nm missed the measured one by 4 percentage points in the median, but by 19 to 28 in copper, TiN and AuAl₂, and in an earlier test by 38 in VN."}, "notes": ["The spectrum is that of independent particles, without local fields or spin–orbit coupling. The free electrons' damping isn't calculated, but taken as 0.1 eV. The transitions between bands are smeared by 0.1 eV, and their lifetimes, which would smooth peaks and dips, are left out.", "A reflectance is a flat surface's at normal incidence, and the colour is that of its mirror reflection in daylight. They and ε are means over polarisations. The film is free-standing and has that mean ε, and the sunlight is AM1.5G. The sphere is far smaller than the wavelength, and a value for a range is a mean over photon energy. The dip is the lowest clear local minimum from 390 to 750 nm, and its place is only rough.", "The lowest plasmon is taken as the first energy at which ε₁ rises through zero with an ε₂ under 2, or under 5 if that zero is sharp. The strongest peak of energy loss can lie far higher. Over 8 eV ε₁ often grazes zero, so the plasmon can be many eV wide, and another zero could have counted. Its energy hasn't been tested against measurement."], "values": {"unscreened_plasma_energy_of_free_electrons_eV": 4.08, "least_unscreened_plasma_energy_over_polarisations_eV": 3.64, "polarisation_of_plasmon_and_onset": "across c", "lowest_plasmon_eV": 10.71, "interband_onset_eV": null, "reflectance_percent": {"450 nm": 54, "550 nm": 46, "633 nm": 53, "650 nm": 52}, "permittivity_at_633_nm": {"ε1": 1.7, "ε2": 21}, "dip_in_reflectance": {"wavelength_nm": 550, "reflectance_percent": 46}, "interband_ε2": {"0.5 eV": 44, "0.75 eV": 39, "1 eV": 30, "1.25 eV": 27, "1.5 eV": 19, "2 eV": 20, "3 eV": 16, "5 eV": 8.0}, "colour_CIELAB": {"L*": 75, "a*": 5, "b*": -5, "C*": 7}, "sunlight_absorbed_by_an_opaque_piece_percent": 44, "daylight_through_a_10_nm_film_percent": 25, "width_of_hyperbolic_range_eV": 0.0, "absorption_of_a_small_sphere_in_water_um2_per_um3": {"400 to 700 nm": 14, "700 to 1350 nm": 6.1}, "mean_interband_ε2_from_800_to_2500_nm": 32}, "structure": {"cell": {"a": 4.25, "c": 15.381}, "sites": [["Y", "2a", 0, 0, 0], ["Pd", "2b", 0, 0, 0.5], ["Pd", "8g", 0, 0.5, 0.1312], ["In", "4e", 0, 0, 0.2547]], "relaxed_in": "r²SCAN", "starting_structure": "a calculated one from the Alexandria database"}, "ground_state": {"method": "r²SCAN", "program": "dft", "energy_above_hull_meV_per_atom": 21, "magnetic_order": "none"}, "notes_on_the_results": {"notes": ["The free electrons' plasma energy is 4.08 eV (4.3 across c and 3.6 along c). The plasmon is given for light polarised across c, where the crystal conducts best. That polarisation's ε₁ first rises through zero at 1.16 eV, but with an ε₂ of 25 that is too damped to count as a plasmon. The lowest zero that is sharp, or has little loss, is the plasmon at 10.71 eV.", "Up to 8 eV, the mean ε₂ of the transitions between bands has local peaks of 48 at 0.6 eV, 21 at 2.6 eV and 8.9 at 4.6 eV. For light polarised across c, the ε₂ of the transitions between bands is already over 1 at 0.3 eV, the lowest energy that is looked at, so no onset is given. A clear window, in which it stays under 1 just above the plasmon, is looked for only where the plasmon lies under 5 eV.", "At 633 nm, depending on the polarisation, it reflects 50% across c and 58% along c, a contrast of 8 points.", "Between 0.5 and 5 eV, a small sphere of it in water absorbs with its most prominent peak at 2.16 eV, where its cross-section for each volume is 13 μm² per μm³ and ε is 1.7 + 13i. By 5 eV that cross-section has risen further, to 64. The sphere's plasmon needs ε₁ near −3.5 and a small ε₂.", "From 4.04 eV to 4.56 eV, ε₁ is negative for one polarisation and positive for another, and that is the widest of several such stretches. But to count as hyperbolic it has to be larger in size than ε₂ in both, and no such range is 0.05 eV wide. Within that stretch it comes nearest at 4.32 eV, where ε is 1.4 + 8.5i across c and −1.2 + 6.8i along c."]}, "run_times": {"this_property": ["r²SCAN single point with independent-particle optics (8 atoms, 400 k-points, 200-point k-mesh for the optics, 137 bands, k·p interpolation between the k-points): 77 s on 4 vCPUs (AMD EPYC)."]}}